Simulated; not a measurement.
{"formula": "MgZn2Ga7", "space_group": "Cmmm", "property": "relaxed structure and formation energy", "method": {"name": "r²SCAN", "program": "dft", "known_error": "On alloys and other crystals with few anions or none in our tests, it missed measured formation enthalpies by 0.05 eV per atom and volumes by 1.5% on average. Its competing phases and elements may have used any of our builds. Put on one zero, their energies agreed within 0.13 meV per atom in nine of ten, but about one magnetic run in fifty ended in another state."}, "notes": ["A learned potential took the relaxation's first steps, and DFT finished it. No distortion of lower symmetry was looked for, except any that an order of spins or orbitals brings, so the crystal may be unstable against one.", "The hull is built from a list of measured and predicted phases of these elements, in the same method. Most of those were relaxed by a learned potential and then loosely by DFT, which in a few left the potential's cell as it was.", "The states at the Fermi level are averaged over about 0.1 eV.", "A label such as Ga1 counts that element's sites, in the structure's order.", "The formation energy is relative to hcp Mg, hcp Zn and α-Ga.", "Our list of phases has no other structure of this formula, so none was compared."], "values": {"formation_energy_eV_per_atom": 0.078, "energy_above_hull_meV_per_atom": 128, "cohesive_energy_eV_per_atom": 2.38, "band_gap_eV": 0.0, "states_at_fermi_level_per_eV_per_atom": 0.32, "unenhanced_sommerfeld_coefficient_mJ_per_K2_per_mol_of_atoms": 0.75, "density_g_per_cm3": 5.68, "volume_Å3_per_atom": 18.81, "magnetic_order": "none", "dimensions_of_bonding": 3, "is_polar": false, "nearest_neighbours_Å": {"Zn–Ga": 2.55, "Mg–Ga": 2.8}, "neighbours": {"Mg": "10 Ga (2 at 2.80 and 8 at 2.86 Å) and 2 Mg at 2.96 Å [cuboctahedron]", "Zn": "5 Ga (2 at 2.55, 2 at 2.56 and 1 at 2.63 Å) and 2 Zn at 2.96 Å", "Ga1": "2 Zn at 2.63 Å and 6 Ga (4 at 2.72 and 2 at 2.96 Å)", "Ga2": "2 Zn at 2.56 Å, 6 Ga (4 at 2.77 and 2 at 2.96 Å) and 1 Mg at 2.80 Å", "Ga3": "1 Zn at 2.55 Å, 6 Ga at 2.72 to 2.97 Å and 2 Mg at 2.86 Å"}, "lowest_mixture_of_other_formulas": [{"formula": "Ga", "share_of_atoms": 0.541}, {"formula": "Mg2Zn11", "space_group": "Pm-3", "share_of_atoms": 0.236, "formation_energy_eV_per_atom": -0.084, "structure_is_from": "the Materials Project"}, {"formula": "Mg2Ga5", "space_group": "I4/mmm", "share_of_atoms": 0.223, "formation_energy_eV_per_atom": -0.137, "structure_is_from": "the Materials Project"}], "energy_above_that_mixture_meV_per_atom": 128}, "structure": {"cell": {"a": 8.445, "b": 15.035, "c": 2.963}, "sites": [["Mg", "2a", 0, 0, 0], ["Zn", "4j", 0, 0.3249, 0.5], ["Ga", "2c", 0.5, 0, 0.5], ["Ga", "4i", 0, 0.1861, 0], ["Ga", "8q", 0.2302, 0.0988, 0.5]], "relaxed_in": "r²SCAN", "before_relaxation": {"source": "a calculated one from the Alexandria database", "space_group": "Cmmm", "cell": {"a": 8.586, "b": 15.643, "c": 2.939}, "sites": [["Mg", "2a", 0, 0, 0], ["Zn", "4j", 0, 0.3255, 0.5], ["Ga", "2c", 0.5, 0, 0.5], ["Ga", "4i", 0, 0.1864, 0], ["Ga", "8q", 0.2304, 0.0979, 0.5]]}}, "notes_on_the_results": {"notes": ["No moments survive from a start with parallel spins."]}, "run_times": {"relaxation_and_ground_state": ["The learned potential PET-MAD, first guess at the structure, which DFT may not use (10 atoms): 14 s on 4 vCPUs (AMD EPYC).", "r²SCAN single point, 4 runs (10 atoms): from 12 s (48 k-points, spin-polarised) to 53 s (504 k-points) on 4 vCPUs (Intel Xeon), summing to 1.9 min.", "r²SCAN relaxation, 2 runs (10 atoms): 13 s (504 k-points, 5 steps) and 14 s (216 k-points, 6 steps) on 16 vCPUs.", "r²SCAN single point with band energies (10 atoms, 240 k-points, bands at 210 k-points): 6 s on 16 vCPUs (AMD EPYC).", "Together these used 17 vCPU-minutes."]}}